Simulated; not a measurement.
{"title": "On bare β-Ga₂O₃(010), one Ga atom takes 1 HCOO", "sort": "removal by an acid", "process": "A model of a step in thermal atomic layer etching. Materials and reagents are varied systematically, so this pair needn't be a known or workable etch.", "surface": "bare β-Ga₂O₃(010). The reacting atom is one of the top Ga atoms, chosen for its low coordination. It starts with 3 O as neighbours.", "notation": "Each energy is that of its equation's right side less the left, so it's negative where energy is released. What isn't in square brackets is a gas.", "series": [{"series": "On oxides, a metal atom takes 1 HCOO", "what_changes": "the surface", "here": "bare β-Ga₂O₃(010)"}, {"series": "On bare β-Ga₂O₃(010), one Ga atom takes 1 of an anionic ligand", "what_changes": "the ligand", "here": "HCOO"}, {"series": "On bare β-Ga₂O₃(010), one Ga atom takes one HCOO after another", "what_changes": "their number", "here": 1}], "method": {"slab": "The slab was cut from the bulk crystal, with 6 planes, of which the lowest 2 are held. Its back is bare and relaxed. For this record DFT relaxed all but the 40 held atoms of the slab's 120 (Ga₄₈O₇₂), in a periodic cell of 11.59 by 12.21 Å at 104° (1.37 nm²) that is 27.5 Å high.", "dft": "Plane-wave PAW DFT in our DFT code, with a cutoff of 570 eV (around which the plane waves fade out), the Γ point alone, Gaussian smearing of 0.02 eV and a dipole correction. Each gas is one molecule in a box, at the same cutoff. Structures were converged on r²SCAN+rVV10's own forces, to 0.03 eV/Å unless a doubt says otherwise, by our optimiser, in which a learned potential only chooses the next point. Each energy is then a single point with a search for lower electronic states, magnetic ones included. The values in HSE06-D3(BJ), rev-vdW-DF2, RPBE and ωB97M-V are such single points on r²SCAN+rVV10's structures, and not those methods' own minima or saddles. RPBE has no dispersion term, so can put a state that dispersion binds, as it does a large adsorbed molecule, far too high.", "search": "Each changed surface was searched with the potential PET-MAD-S 1.6, learned from r²SCAN without spin, with D3(BJ) added, in 432 relaxations from random starts, short hot dynamics, ligands placed anew, hops of anions and hops of protons. Only forms in which every ligand is whole and bonded to the reacting atom, and no other metal atom has moved by over 1.6 Å, were counted. Those counts include a deeper search, from new starts and with more moves of anions, for the surface with 1 HCOO on its Ga atom and 1 H on its O atoms. Molecules' shapes and spins were searched with the learned potential OrbMol-v2. DFT relaxed the lowest one or few of each, and its own lowest is given. A lower form may exist."}, "known_errors": ["This sort missed our check against whether acetylacetone etches oxide powders continuously, a little or not at all, which tests only an order. Over 9 cases, the energy of an atom's whole removal from one flat face in r²SCAN+rVV10 put 7 of 20 like pairs (35%) in the measured order, where the mark was 75% and chance gives 50%. So these energies alone don't tell which oxides an acid etches. No other acid was tested. Split afterwards, 4 of 6 pairs of one valence were right, but only 3 of the other 14. The likely reason is that these energies lack the entropy of the gas that is used up, and so favour a metal that takes more ligands.", "A search with twice the effort and another seed led DFT to a form of one of the changed surfaces over 0.1 eV lower in 11 of 46 repeated cases (by up to 1.33 eV). Those repeats were made without any deeper search. On halides, slabs with 1.5 to 2.1 times the atoms changed 12 cases' energies by 0.076 eV on average (2.1% of their mean size), and by at most 0.22. VASP, on the same structures and where it found the same total moments, changed 26 cases' energies by 0.035 eV on average (1.3% of their mean size), and by at most 0.18. A finer k-mesh changed 24 cases' energies by 0.007 eV on average (0.2% of their mean size), and by at most 0.08.", "With two or more ligands on the atom, one search alone can miss a far lower form. ", "Molecules and crystals passed our check of the changes between like cases, against measured or tabulated enthalpies, which include the vibrations that these energies lack. r²SCAN+rVV10's mean errors, with their shares of the enthalpies' mean size, were 0.17 eV (5%) for 19 sublimations of halides, 0.10 eV (9%) for 13 gaseous dimers and adducts, 0.31 eV (33%) for 9 gas reactions that each exchange two to four F for Cl (half of it from InF₃ alone) and 0.33 eV (35%) for 4 reactions that form gaseous acetylacetonates. In the first two groups its values mostly lie above the enthalpies. On r²SCAN+rVV10's structures the four shares were 4, 8, 50 and 52% in HSE06-D3(BJ); 11, 10, 39 and 46% in rev-vdW-DF2; 43, 42, 41 and 53% in RPBE; 4, 5, 35 and 24% in ωB97M-V.", "Energies are electronic ones, extrapolated to no smearing, with no zero-point, thermal or entropy terms and no spin–orbit coupling. They hold for this slab and coverage, and the slab's size wasn't varied for this case.", "These are differences between minima. No barrier was calculated, nor any decomposition of the ligands, and each gas is the one written molecule, though some would condense or form larger ones."], "values": [{"quantity": "energy to take up the last ligand from its acid", "definition": "[the starting surface] + HCOOH → [the surface with 1 HCOO on its Ga atom and 1 H on its O atoms]", "eV": {"r²SCAN+rVV10": -3.54, "HSE06-D3(BJ)": -3.45, "rev-vdW-DF2": -3.06, "RPBE": -2.28, "ωB97M-V": -3.49}, "agreement": "The 4 methods with dispersion agree on the sign, and span 0.48 eV, or 14% of r²SCAN+rVV10's value. RPBE, without dispersion, has the same sign as r²SCAN+rVV10."}], "states": {"about": "All of these are r²SCAN+rVV10's, unless a key names another method. An atom's number is its place in the cell, and a bonded neighbour is any atom within about 1.3 times the sum of the covalent radii. A slab's gap and edges are those of the whole thin slab at its k-points, surface states and underside included, so they aren't the material's own. The dipole is the whole cell's, and is positive where its positive end is on top. Numbers differ from state to state. Positions are those of the reacting atom, its ligands and their bonded neighbours, or of the atoms around a vacancy, with the vacuum along +z.", "each": [{"state": "the starting surface", "formula": "Ga₄₈O₇₂", "bonded_neighbours_Å": {"Ga104": "O111 1.73, O116 1.79, O98 1.83"}, "bonds_that_tie_it_to_the_surface_Å": {"Ga104": [1.73, 1.79, 1.83]}, "bader_charges_e": {"Ga104": 1.85}, "gap_eV": {"r²SCAN+rVV10": 1.92, "HSE06-D3(BJ)": 3.11}, "band_edges_from_the_vacuum_eV": {"r²SCAN+rVV10": {"highest_filled": -6.41, "lowest_empty": -4.48}, "HSE06-D3(BJ)": {"highest_filled": -7.19, "lowest_empty": -4.08}}, "dipole_e_Å": 0.0, "positions_Å": "O98 4.44 11.78 12.22; Ga104 4.29 10.41 13.43; O111 2.68 9.92 13.80; O116 5.84 9.57 13.76"}, {"state": "the surface with 1 HCOO on its Ga atom and 1 H on its O atoms", "formula": "Ga₄₈CH₂O₇₄", "other_starts_relaxed_by_dft_lie_higher_by_eV": [0.08, 0.14, 0.19], "bonded_neighbours_Å": {"Ga104": "O111 1.76, O116 1.85, O98 1.86, O124 1.91", "H121": "O120 1.05"}, "bonds_that_tie_it_to_the_surface_Å": {"Ga104": [1.76, 1.85, 1.86]}, "ligands'_bonds_to_metal_atoms_Å": ["HCOO: O122–Ga102 1.91, O124–Ga104 1.91"], "rise_from_its_starting_place_Å": 0.3, "bader_charges_e": {"Ga104": 1.96, "O122": -1.25, "O124": -1.26, "sum over the ligands": -0.67}, "gap_eV": {"r²SCAN+rVV10": 1.93, "HSE06-D3(BJ)": 3.11}, "band_edges_from_the_vacuum_eV": {"r²SCAN+rVV10": {"highest_filled": -5.91, "lowest_empty": -3.98}, "HSE06-D3(BJ)": {"highest_filled": -6.68, "lowest_empty": -3.57}}, "dipole_e_Å": 0.37, "positions_Å": "O98 4.43 11.82 12.26; Ga102 7.19 13.00 13.74; Ga104 4.36 10.68 13.73; O111 2.80 9.86 13.77; O116 5.85 9.58 13.70; O120 8.49 5.83 13.77; H121 7.46 5.92 13.95; O122 6.87 12.13 15.40; C123 5.78 11.84 15.95; O124 4.69 11.55 15.40; H125 5.78 11.83 17.05"}, {"state": "HCOOH", "formula": "CH₂O₂", "bonded_neighbours_Å": {"H1": "O2 0.97"}, "bader_charges_e": {"H1": 0.59, "O4": -1.21}}]}, "run_times": ["r²SCAN+rVV10 relaxation in our DFT code, with the learned potential PET-MAD choosing the steps, 5 runs (120 to 125 atoms): 58 to 215 s each on 16 vCPUs (AMD EPYC, Intel Xeon).", "r²SCAN+rVV10 single point in our DFT code, with a search for lower electronic states, 5 runs (120 to 125 atoms): 66 to 145 s each on 16 vCPUs (AMD EPYC).", "search for low forms with the learned potential PET-MAD and D3(BJ), 4 runs (122 to 125 atoms): 1,647 to 3,178 s each on 16 vCPUs (AMD EPYC).", "search for low forms with the learned potential PET-MAD and D3(BJ) (120 atoms): 2,287 s on 32 vCPUs (AMD EPYC).", "rev-vdW-DF2 single point in our DFT code, with a search for lower electronic states, 2 runs (120 to 125 atoms): 42 to 83 s each on 16 vCPUs (AMD EPYC).", "RPBE single point in our DFT code, with a search for lower electronic states, 2 runs (120 to 125 atoms): 30 to 61 s each on 16 vCPUs (AMD EPYC).", "HSE06-D3(BJ) single point in our DFT code, with a search for lower electronic states, 2 runs (120 to 125 atoms): 12 to 21 s each on one H200.", "ωB97M-V single point in our DFT code, with a search for lower electronic states, 2 runs (120 to 125 atoms): 27 to 37 s each on one H200.", "search for a molecule's low forms with the learned potential OrbMol-v2 (5 atoms): 11 s on 8 vCPUs (AMD EPYC).", "r²SCAN+rVV10 relaxation of a molecule in our DFT code, with the learned potential OrbMol-v2 choosing the steps (5 atoms): 16 s on 16 vCPUs (AMD EPYC).", "r²SCAN+rVV10 single point of a molecule in our DFT code, with a search for lower electronic states (5 atoms): 40 s on 8 vCPUs (AMD EPYC).", "rev-vdW-DF2 single point of a molecule in our DFT code, with a search for lower electronic states (5 atoms): 21 s on 8 vCPUs (AMD EPYC).", "RPBE single point of a molecule in our DFT code, with a search for lower electronic states (5 atoms): 13 s on 8 vCPUs (AMD EPYC).", "HSE06-D3(BJ) single point of a molecule in our DFT code, with a search for lower electronic states (5 atoms): 28 s on 8 vCPUs (AMD EPYC).", "ωB97M-V single point of a molecule in our DFT code, with a search for lower electronic states (5 atoms): 72 s on 8 vCPUs (AMD EPYC)."]}